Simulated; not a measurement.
{"fragment": "BO", "formula": "BO", "face": "PtSi(011)", "about": "Part of a survey of atoms and small clusters of C, B, Si and P, some with N or O, which a precursor or co-reactant might leave in the thermal atomic layer deposition of PtSi on itself. The slab was cut from the crystal at rev-vdW-DF2's lattice (a = 5.657, b = 3.626, c = 5.967 Å), and is 8.2 Å thick, with its lowest 50% of atoms held and Si outermost. In rev-vdW-DF2 it had the lowest surface energy of 37 endings of 9 low-index faces that aren't polar, each in its smallest cell, at chemical potentials midway between those of the film's equilibria with its two neighbouring solids. In rev-vdW-DF2's tests of this slab with Cl, CO and an adatom, a finer k-mesh than the energies' moved an energy of adsorption by up to 0.02 eV (1.4%), and more held layers by 0.11 eV (9.7%), where the percentages are of those energies' mean size.", "method": "Plane-wave PAW DFT. rev-vdW-DF2 made the structures and vibrations, from starts that learned potentials proposed, and r²SCAN+rVV10, optB88-vdW and RPBE are single points on those structures. optB88-vdW is close kin to rev-vdW-DF2, so their agreement shows little, and RPBE has no dispersion, so it binds large fragments too weakly. A star marks what is adsorbed. Each fragment is alone in its cell on a clean face, where a film that grows is crowded and rough. Energies are electronic, with no zero-point energy unless they say so. The slab is Pt48Si48, with its lowest 48 atoms held, in a cell of 1.58 nm² by 25 Å, with a dipole correction. Its k-mesh is 2×2 shifted for structures and 2×2 shifted for energies, which are extrapolated from a Gaussian smearing of 0.2 eV. Each energy had a search for lower electronic states. rev-vdW-DF2's also tested for a magnet, and the other methods have spin only where it found one. Free molecules and solids were relaxed in rev-vdW-DF2 too, in cells and meshes of their own, and each method has one cutoff for them and the slab. Atoms count as bonded within 1.22 times the sum of their covalent radii plus 0.1 Å, and hollows of different stacking aren't told apart. Wavenumbers are with the slab held still, so by the reduced mass the stretch of a bond to one of its atoms is too low, by up to about half where that atom is much the lighter.", "search": "The learned potential PET-MAD relaxed 40 starts, which were made by docking it at random sites. It then tried 16 changes to the lowest. Another learned potential relaxed 48 more starts. DFT relaxed 4 of the proposed structures.", "known_errors": ["Against 9 binding energies of H, O and small molecules on Ru, Rh and Ir, derived from measurements, the mean absolute error was 0.33 eV (29% of the mean size) in rev-vdW-DF2, 0.49 (43%) in r²SCAN+rVV10, 0.33 (29%) in optB88-vdW and 0.29 (25%) in RPBE. In rev-vdW-DF2, all of them were too strong. RPBE's error is mostly that of NH₃ and two alkanes, which it binds too weakly or not at all. In rev-vdW-DF2, 7 differences between them of over 0.2 eV (0.61 on average) were 25% off, and 100% had the right sign. So rev-vdW-DF2 missed our pass mark (0.2 eV and 25%, with differences under 50% off and 85% right in sign). Trends between faces are barely tested. No measured case had a halogen, a precursor or a large ligand, or was on Mo or a compound.", "No measured case had B, Si, P, a bare cluster or a C–C scission, and the error in an energy of formation grows with each atom.", "A random 75 early fragments were searched again, about three times as hard and from another seed. In rev-vdW-DF2 that found a state over 0.1 eV lower (3% of a mean formation energy) in 6 of them, by at most 0.8 eV. The larger ones among them had had about 50 to 65 starts on PET-MAD, where later ones have 112."], "formation_energy_eV": {"reaction": "BH3(g) + H2O(g) → BO* + 2.5 H2(g)", "rev-vdW-DF2": -1.76, "r²SCAN+rVV10": -1.75, "optB88-vdW": -1.73, "RPBE": -1.24, "range": "0.52 eV, 32% of their mean size (0.03 eV without RPBE)", "signs": "agree"}, "in_rev-vdW-DF2": {"bonded": "B to 2 Pt and 1 Si; O to 1 Si", "bonds_to_the_slab_Å": {"B1–Pt(s)": [2.08, 2.17], "B1–Si(s)": [2.35], "O2–Si(s)": [1.77]}, "own_bonds_Å": {"B1–O2": 1.34}, "bader_charge_e": -0.42, "bader_charges_e": {"B1": 1.16, "O2": -1.59}, "work_function_eV": {"clean": 5.07, "with_it": 5.07}, "d_band_centre_of_the_bonded_atoms_when_clean_eV": -3.4, "largest_move_of_a_slab_atom_Å": 0.4, "poses_and_their_eV_above_it_on_the_structures_mesh": [["B to 2 Pt and 1 Si; O to 1 Si", 0.0], ["B to 1 Si", 0.17], ["B to 1 Pt and 2 Si; O to 1 Si", 0.38], ["B to 1 Pt and 2 Si; O to 1 Si", 0.41]], "structure_Å": "B1 0.00 0.00 0.46; O2 -1.11 -0.22 1.19; Pt(s) -0.33 1.32 -1.23; Pt(s) 1.66 -0.69 -0.57; Si(s) -2.28 0.10 -0.10"}, "run_times": ["a search for a fragment's poses with the learned potential PET-MAD (98 atoms): 356 s on 16 vCPUs (Intel Xeon).", "relaxations with a learned potential, and not DFT (98 atoms): 6 s on one shared H100.", "rev-vdW-DF2 relaxation of a slab, 5 runs (96 to 98 atoms): 43 to 229 s each on 16 vCPUs (AMD EPYC, Intel Xeon).", "rev-vdW-DF2 single point on a slab, with a search for lower electronic states, 3 runs (96 to 98 atoms): 25 to 295 s each on 16 vCPUs (AMD EPYC).", "r²SCAN+rVV10 single point on a slab, with a search for lower electronic states, 2 runs (96 to 98 atoms): 137 to 295 s each on 16 vCPUs (AMD EPYC, Intel Xeon).", "optB88-vdW single point on a slab, with a search for lower electronic states, 2 runs (96 to 98 atoms): 42 to 53 s each on 16 vCPUs (AMD EPYC).", "RPBE single point on a slab, with a search for lower electronic states, 2 runs (96 to 98 atoms): 25 to 91 s each on 16 vCPUs (AMD EPYC, Intel Xeon).", "rev-vdW-DF2 force constants of an adsorbate by finite differences in the DFT code (98 atoms): 398 s on 16 vCPUs (AMD EPYC)."]}